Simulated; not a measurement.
{"formula": "BaZnZr2N4", "space_group": "Cmcm", "property": "band gap under pressure", "method": {"name": "r²SCAN, from cells of slightly less and more volume with the shape and atoms relaxed, at 0 K", "program": "dft", "known_error": "In our tests of r²SCAN on nine mostly stiff crystals without moments, the gap's dE/d ln V was on average 1.0 eV from the measured one and its dE/dP 7 meV per GPa, though a soft crystal's error per GPa can be many times that."}, "structure": {"cell": {"a": 3.38, "b": 11.412, "c": 11.536}, "sites": [["Ba", "4c", 0, 0.0986, 0.25], ["Zn", "4c", 0, 0.83, 0.25], ["Zr", "8f", 0, 0.3644, 0.0499], ["N", "4a", 0, 0, 0], ["N", "4c", 0, 0.4189, 0.25], ["N", "8f", 0, 0.2556, 0.5994]], "relaxed_in": "r²SCAN", "starting_structure": "a calculated one from the Alexandria database"}, "values": {"gap_slope_with_pressure_meV_per_GPa": -11.1, "gap_slope_with_log_volume_eV": 1.81, "least_direct_gap_slope_with_log_volume_eV": 1.94, "hydrostatic_bulk_modulus_GPa": 163}, "ground_state": {"method": "r²SCAN", "program": "dft", "energy_above_hull_meV_per_atom": 0, "band_gap_eV": 0.89, "magnetic_order": "none"}, "notes_on_the_results": {"notes": ["With 2% less and more volume (steps of 0.02 in ln V), and the shape and atoms relaxed, the pressure changes by +3.40 and −3.10 GPa, which is a bulk modulus of 163 GPa. Each 1% of volume changes a by 0.31%, b by 0.32% and c by 0.37%.", "The r²SCAN gap changes by −36 meV when squeezed and by +37 meV when stretched, so dE/d ln V is 1.81 eV and dE/dP is −11.1 meV per GPa.", "The least direct gap changes by −39 meV when squeezed and by +39 meV when stretched, so its dE/d ln V is 1.94 eV and its dE/dP is −11.9 meV per GPa.", "The remaining notes are on the crystal's structure and ground state.", "At its size, the gap in r²SCAN is typically 20 to 40% too narrow, by our tests, and can be under half the real one."]}, "run_times": {"this_property": ["r²SCAN relaxation in a fixed cell, 6 runs (16 atoms, 192 k-points): from 10 s (2 steps) to 23 s (6 steps) on 16 vCPUs (AMD EPYC), summing to 1.8 min.", "r²SCAN single point with band energies, 3 runs (16 atoms, 96 k-points, bands at 33 k-points): 24 s each on 4 vCPUs (AMD EPYC), summing to 72 s.", "Together these used 33 vCPU-minutes."]}}